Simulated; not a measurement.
{"material": "amorphous Si₆₂Al₃₈ oxynitride with 43% N", "family": "silicate glasses and oxynitrides", "design": {"base": "Al", "second": "Si", "second_percent": 62, "third": null, "third_percent": 0, "fourth": null, "fourth_percent": 0, "nitrogen": 43}, "nominal_atomic_percent": {"Al": 15.26, "N": 25.73, "O": 34.11, "Si": 24.9}, "method": "One cell of this glass, which learned potentials quenched from the melt and DFT then relaxed. One cell's values scatter about the glass's. Springs kept the hot anions from pairing. So fast a quench leaves more disorder than a real glass has, and the composition may really crystallise or unmix. VASP then calculated the cells in r²SCAN+rVV10 at one k-point, without spin. A cell counts as relaxed if no force is over 0.15 eV/Å. A learned potential proposes how the ions follow a strain or a field, and directions in which it slides are pinned. That can leave one cell's modulus a fifth too high. The moduli are Voigt's averages, an upper bound. Neighbours are counted within 1.32 times the cation's usual distance to its three nearest anions, and their means are over the cations. The mean bond length averages each kind of bond's median. The formation energy is from the elements' crystals and molecules, whose runs had their own cutoff and k-meshes, with no correction. The electrons' responses are plain r²SCAN's. The spectrum is of independent electrons on a finer mesh, with the empty bands raised by HSE06's shift. Tauc's line is fitted where α is 30,000 to 200,000 per cm, and no gap is given where it ends well below the cells' lowest transitions. The index is at 633 nm, from ε∞ in a finite field, with that spectrum's dispersion.", "check_against_measurements": {"summary": "Against measurements on dense films and bulk glasses of oxides and oxynitrides, this method's mean error, and its root-mean-square error in a change, were: density 1% low and 5% (45 cases); Young's modulus 18% low and 21% (29 cases); index 1% high and 3% (34 cases); dielectric constant κ 3% low and 37% (76 cases); Tauc gap 13% low and 23% (31 cases, and 1 with no value). Over amorphous materials of all sorts, they were 1% high and 2% for 50 bond lengths, and 1% high and 13% for 53 coordination numbers. No formation energy or thermal conductivity was compared.", "properties": {"density": {"bar": "met", "least_change_taken_as_resolved": "12%"}, "Young's modulus": {"bar": "missed, with an error in a change of 21% (23% among films), against a bar of 11% and 64% for predicting no change", "least_change_taken_as_resolved": "26%"}, "refractive index": {"bar": "missed, with an error in a change of 4.1% among films, against a bar of 3.5% and 19% for predicting no change", "least_change_taken_as_resolved": "7%"}, "dielectric constant κ": {"bar": "missed, with an error in a change of 37% (45% among films), against a bar of 15% and 90% for predicting no change", "least_change_taken_as_resolved": "45%"}, "Tauc gap": {"bar": "missed, with an error in a change of 23%, against a bar of 9% and 39% for predicting no change", "least_change_taken_as_resolved": "26%"}, "mean bond length": {"bar": "missed, with an error in a change of 2.7% among films, against a bar of 2% and 22% for predicting no change", "least_change_taken_as_resolved": "4%"}, "mean coordination number": {"bar": "missed, with an error in a change of 13% (15% among films), against a bar of 10% and 69% for predicting no change", "least_change_taken_as_resolved": "17%"}}}, "atoms_in_the_cell": {"Al": 15, "N": 25, "O": 33, "Si": 24}, "density_g_per_cm3": 2.942, "youngs_modulus_gpa": 177.761, "mean_coordination": 4.128, "mean_bond_length_angstrom": 1.743, "formation_energy_ev_per_atom": -2.169, "static_dielectric_constant": 8.798, "refractive_index": 1.794, "tauc_gap_ev": 5.412, "bulk_modulus_gpa": 128.375, "shear_modulus_gpa": 70.028, "electronic_dielectric_constant": 3.155, "hse06_gap_between_levels_at_gamma_ev": 4.81, "failures": [], "structure_from_the_learned_potential": {"cubic_cell_side_angstrom": 10.354, "positions_angstrom": {"Al": [[5.971, 7.816, 0.311], [7.473, 2.033, 3.894], [4.065, 4.963, 6.038], [9.601, 6.91, 5.53], [10.119, 4.461, 1.446], [1.792, 3.359, 6.948], [2.386, 4.483, 9.776], [9.292, 9.012, 7.123], [1.817, 0.609, 1.875], [8.778, 8.805, 1.592], [7.403, 4.191, 2.103], [2.593, 3.806, 3.191], [8.507, 1.506, 0.856], [5.249, 2.755, 7.904], [0.44, 9.552, 4.311]], "N": [[0.717, 0.669, 3.335], [9.288, 2.366, 9.672], [5.751, 1.58, 6.705], [9.315, 8.865, 5.233], [5.735, 4.975, 2.277], [4.157, 5.036, 10.203], [6.91, 1.061, 10.256], [1.166, 0.804, 0.134], [0.844, 3.718, 3.652], [6.541, 6.36, 9.256], [4.583, 7.439, 1.419], [1.85, 2.848, 8.743], [5.279, 5.87, 5.051], [6.443, 8.873, 9.234], [6.41, 3.459, 9.416], [9.018, 5.106, 5.521], [0.529, 6.208, 1.276], [0.317, 6.424, 4.081], [2.434, 10.264, 8.234], [3.498, 10.081, 2.174], [3.262, 2.215, 6.687], [7.381, 0.507, 4.991], [4.338, 1.885, 9.248], [8.369, 4.731, 0.424], [1.57, 5.954, 9.014]], "O": [[4.628, 1.331, 4.176], [0.311, 7.119, 6.919], [7.659, 7.439, 1.026], [10.282, 9.674, 8.329], [2.281, 7.827, 2.853], [2.811, 7.734, 7.183], [6.983, 8.007, 4.581], [6.597, 3.534, 4.22], [0.171, 3.21, 6.585], [1.128, 3.735, 0.493], [9.906, 2.417, 1.773], [8.655, 4.552, 8.117], [4.922, 4.54, 7.62], [7.954, 0.069, 7.719], [1.273, 8.437, 10.157], [1.537, 9.444, 5.642], [9.43, 7.034, 9.578], [10.267, 8.535, 2.522], [2.785, 2.182, 2.435], [8.771, 9.94, 0.211], [3.925, 3.946, 4.457], [7.919, 9.68, 2.797], [5.085, 1.992, 1.557], [3.059, 5.176, 2.236], [2.379, 5.136, 6.629], [9.114, 2.393, 4.312], [4.002, 9.984, 6.126], [7.503, 2.395, 2.122], [8.935, 4.772, 2.827], [4.504, 8.29, 4.098], [8.068, 2.575, 6.745], [5.547, 7.759, 6.776], [8.105, 7.711, 7.324]], "Si": [[1.157, 9.862, 9.338], [4.379, 5.684, 1.459], [7.51, 10.168, 9.385], [5.542, 7.522, 5.11], [5.443, 4.616, 3.922], [2.969, 1.535, 8.35], [7.868, 9.37, 4.399], [4.388, 1.171, 5.803], [0.024, 2.189, 3.366], [4.138, 1.224, 2.627], [0.665, 6.91, 10.093], [9.979, 4.871, 4.131], [3.768, 8.438, 2.622], [5.488, 4.958, 9.182], [5.57, 2.006, 0.005], [6.638, 7.721, 7.979], [8.128, 6.323, 10.2], [9.067, 3.867, 6.655], [1.719, 6.542, 7.435], [0.823, 7.136, 2.654], [7.343, 1.146, 6.539], [0.634, 2.363, 9.95], [2.657, 9.336, 6.766], [8.223, 3.644, 9.397]]}}, "structure_relaxed_by_dft": {"cubic_cell_side_angstrom": 10.337, "positions_angstrom": {"Al": [[5.957, 7.817, 0.307], [7.46, 2.022, 3.889], [4.053, 4.958, 6.027], [9.572, 6.903, 5.522], [10.107, 4.443, 1.463], [1.789, 3.346, 6.935], [2.381, 4.477, 9.767], [9.283, 8.993, 7.111], [1.825, 0.598, 1.872], [8.764, 8.795, 1.592], [7.385, 4.177, 2.121], [2.589, 3.803, 3.182], [8.493, 1.499, 0.856], [5.208, 2.756, 7.882], [0.448, 9.521, 4.289]], "N": [[0.738, 0.668, 3.338], [9.269, 2.362, 9.652], [5.739, 1.577, 6.703], [9.301, 8.86, 5.224], [5.722, 4.973, 2.268], [4.145, 5.033, 10.182], [6.896, 1.053, 10.246], [1.178, 0.796, 0.134], [0.834, 3.722, 3.618], [6.533, 6.348, 9.245], [4.57, 7.433, 1.41], [1.84, 2.838, 8.731], [5.277, 5.856, 5.05], [6.43, 8.863, 9.213], [6.394, 3.451, 9.393], [8.999, 5.104, 5.516], [0.517, 6.196, 1.277], [0.317, 6.421, 4.08], [2.434, 10.23, 8.212], [3.512, 10.072, 2.161], [3.26, 2.21, 6.68], [7.347, 0.504, 4.985], [4.321, 1.886, 9.24], [8.353, 4.718, 0.431], [1.557, 5.936, 8.993]], "O": [[4.626, 1.336, 4.167], [0.305, 7.118, 6.908], [7.645, 7.435, 1.028], [10.266, 9.646, 8.32], [2.272, 7.832, 2.843], [2.82, 7.704, 7.166], [6.977, 7.985, 4.573], [6.592, 3.529, 4.202], [0.17, 3.209, 6.57], [1.125, 3.728, 0.5], [9.896, 2.4, 1.763], [8.64, 4.553, 8.106], [4.901, 4.545, 7.607], [7.945, 0.068, 7.704], [1.283, 8.415, 10.145], [1.548, 9.402, 5.616], [9.41, 7.023, 9.56], [10.245, 8.528, 2.53], [2.781, 2.183, 2.424], [8.762, 9.925, 0.213], [3.909, 3.947, 4.447], [7.892, 9.666, 2.79], [5.086, 2.012, 1.553], [3.047, 5.177, 2.235], [2.367, 5.124, 6.61], [9.102, 2.372, 4.306], [4.01, 9.959, 6.105], [7.499, 2.381, 2.12], [8.914, 4.761, 2.831], [4.492, 8.268, 4.091], [8.054, 2.572, 6.737], [5.534, 7.748, 6.769], [8.091, 7.696, 7.302]], "Si": [[1.162, 9.838, 9.325], [4.367, 5.683, 1.455], [7.498, 10.153, 9.369], [5.531, 7.507, 5.102], [5.436, 4.614, 3.912], [2.958, 1.522, 8.346], [7.852, 9.358, 4.396], [4.385, 1.169, 5.793], [0.032, 2.178, 3.359], [4.14, 1.233, 2.616], [0.66, 6.894, 10.077], [9.961, 4.87, 4.13], [3.766, 8.43, 2.612], [5.478, 4.949, 9.167], [5.566, 2.012, 10.333], [6.629, 7.708, 7.966], [8.114, 6.308, 10.191], [9.046, 3.866, 6.644], [1.711, 6.524, 7.418], [0.823, 7.125, 2.651], [7.327, 1.145, 6.532], [0.629, 2.352, 9.944], [2.665, 9.308, 6.746], [8.207, 3.639, 9.38]]}}, "run_times": ["melt and quench on the learned potential PET-MAD-S 1.6 (with VASP's single points, to correct its pressure), 6 runs (95 to 97 atoms): 6,098 to 6,372 s each on 4 vCPUs (AMD EPYC).", "r²SCAN+rVV10 relaxation in VASP, 6 runs (95 to 97 atoms): 153 to 319 s each on 16 vCPUs (AMD EPYC, Intel Xeon).", "r²SCAN response to a field in VASP, 4 runs (97 atoms): 592 to 985 s each on 16 vCPUs (AMD EPYC).", "r²SCAN+rVV10 force constants in VASP, 4 runs (97 atoms): 387 to 951 s each on 16 vCPUs (AMD EPYC, Intel Xeon).", "r²SCAN+rVV10 elastic constants in VASP, 6 runs (95 to 97 atoms): 512 to 832 s each on 16 vCPUs (AMD EPYC, Intel Xeon).", "HSE06 levels in VASP, 4 runs (97 atoms): 96 to 116 s each on 16 vCPUs (AMD EPYC, Intel Xeon).", "r²SCAN optical spectrum in VASP, 4 runs (97 atoms): 334 to 482 s each on 16 vCPUs (AMD EPYC, Intel Xeon)."]}